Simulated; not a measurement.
{"reaction": "Sn(iPrCp)2 → Sn(iPrCp) + iPrCp", "what": "Loss of iPrCp from bis(isopropylcyclopentadienyl)tin as a radical, in the gas", "ligands": {"iPrCp": "isopropylcyclopentadienyl"}, "about": "Each species is calculated as one uncharged molecule in vacuum, in its lowest form found, whatever its form in a real solid, liquid or vapour. Molecules are chosen to fill series, and some have never been made.", "series": ["Loss of iPrCp from M(iPrCp)2 as a radical, in the gas", "Loss of X from SnX2 as a radical, in the gas"], "method": {"program": "The DFT code, in Gaussian basis sets, with all electrons and scalar relativity (X2C).", "structures": "Shapes, conformers and spins were searched with the learned potential OrbMol-v2. The lowest few of each spin were then relaxed in PBE0-D3(BJ), which also gave the harmonic vibrations. That used x2c-TZVPPall on C and H, and the energies' basis on other atoms.", "energies": "Single points on those structures, each with a search for lower electronic states, in x2c-TZVPPall (quadruple zeta from K on) with added diffuse functions, and with no counterpoise correction. Open shells are unrestricted, and so is a singlet where that lowers it. Each species has the spin that is lowest in ωB97M-V, which is the main method. ωB97M(2) is a double hybrid.", "CCSD(T)": "On restricted Hartree–Fock orbitals, in x2c-TZVPPall, plus MP2's change on going to x2c-QZVPPall with added diffuse functions. Hf to Hg instead have cc-pwCVTZ-PP and cc-pwCVQZ-PP, with core potentials. The valence is correlated, with any shells just under it, and the rest is frozen. It isn't extrapolated to a complete basis.", "thermal_terms": "An ideal gas at 1 bar, of rigid rotors with PBE0-D3(BJ)'s unscaled harmonic vibrations. The entropy of modes under about 100 cm⁻¹ is damped by Grimme's formula. Only one conformer counts, so entropies and free energies of floppy molecules are rough. All the methods share these terms, and the spin–orbit shift.", "charges_and_bond_orders": "Intrinsic charges and spin populations come from the DFT code's own form of intrinsic atomic orbitals, and bond orders are Wiberg–Mayer indices in similar orbitals.", "spin_orbit_coupling": "Its shift is that of self-consistent two-component PBE0, in a triple-zeta basis with spin–orbit core potentials on heavy atoms. A light degenerate radical has its first-order lowering instead, and a free F, Cl or Br atom has its hydride's shift plus that lowering (an atom's from the DFT code's built-in PBE atom)."}, "check_against_measurements": "This reaction counts as unchecked, as the check had too few cases like it. On 36 measured main-group bond enthalpies (nearly all to H, halogens or alkyls, and none of them to Ga or In), ωB97M-V is off by a mean of 10 kJ/mol (3.1%), and passes the marks that were set beforehand.", "check_of_the_search": "Of 139 random reactions that were searched again, with 2.5 times the effort and other random starts, 0 of 263 species and 2 of 32 saddles came out over 4 kJ/mol lower. The largest fall in a barrier was 41 kJ/mol (13%). The reaction enthalpies moved by a mean of 0.1 kJ/mol (0.04%). That leaves out 1 whose repeat hadn't ended.", "products_less_reactants": {"enthalpy_at_298_K_kJ_per_mol": {"ωB97M-V": 266.7, "PBE0-D3(BJ)": 261.2, "r²SCAN-D4": 250.0, "ωB97M(2)": 283.8, "CCSD(T)": 279.0}, "agreement": "The 5 values agree on its sign. They span 34 kJ/mol, or 13% of ωB97M-V's.", "its_parts_kJ_per_mol": {"ωB97M-V electronic energy": 280.8, "spin–orbit shift": -3.9, "PBE0-D3(BJ) zero-point energy": -10.3, "heating to 298 K": 0.1}, "PBE0-D3(BJ)_entropy_at_298_K_J_per_mol_K": 223, "ωB97M-V_Gibbs_energy_at_1_bar_kJ_per_mol": {"298 K": 200, "500 K": 153, "700 K": 107}, "D3(BJ)_dispersion's_part_of_PBE0's_value_kJ_per_mol": 24.0}, "the_broken_bond_in_PBE0-D3(BJ)": {"ligand": "iPrCp", "binds": "by 4 of its 5 possible donor atoms", "distances_Å": {"Sn–C": [2.568, 2.586, 2.74, 2.743, 2.844]}, "sum_of_those_bonds'_orders": 0.97, "ligand's_intrinsic_charge_e": -0.37, "ligand's_Bader_charge_e": -0.5, "electronic_energy_to_part_the_unrelaxed_fragments_kJ_per_mol": 310, "their_relaxation_afterwards_kJ_per_mol": {"the rest": -14, "the ligand": -20}}, "ceilings_on_the_rate": {"method": "A rough ceiling, as no path was searched: the equilibrium constant, times the rate at which the two products would rejoin if every collision of hard spheres 5 Å across did so, and at most kT/h. A barrier to rejoining, a change of spin or the need to line up makes the real rate lower, perhaps by powers of ten. It's the forward rate alone, in the high-pressure limit, so a small molecule at a reactor's pressure can be far slower, and a surface far faster. The rates aren't checked against measurements, and an error of 10 kJ/mol changes one 8-fold at 300 °C. The methods share their entropies, whose error can be tenfold too, and isn't in the spread.", "200 °C": {"log10_of_the_rate_per_s": {"ωB97M-V": -7.9, "PBE0-D3(BJ)": -7.3, "r²SCAN-D4": -6.1, "ωB97M(2)": -9.8, "CCSD(T)": -9.3}, "spread_across_methods_in_powers_of_ten": 3.7, "in_ωB97M-V": {"set_by": "the products' parting", "ΔH_kJ_per_mol": 265, "log10_of_the_prefactor_of_exp(−ΔH/RT)_per_s": 21.3}}, "300 °C": {"log10_of_the_rate_per_s": {"ωB97M-V": -2.8, "PBE0-D3(BJ)": -2.3, "r²SCAN-D4": -1.3, "ωB97M(2)": -4.4, "CCSD(T)": -3.9}, "spread_across_methods_in_powers_of_ten": 3.1, "in_ωB97M-V": {"set_by": "the products' parting", "ΔH_kJ_per_mol": 264, "log10_of_the_prefactor_of_exp(−ΔH/RT)_per_s": 21.3}}, "400 °C": {"log10_of_the_rate_per_s": {"ωB97M-V": 0.8, "PBE0-D3(BJ)": 1.2, "r²SCAN-D4": 2.1, "ωB97M(2)": -0.5, "CCSD(T)": -0.1}, "spread_across_methods_in_powers_of_ten": 2.6, "in_ωB97M-V": {"set_by": "the products' parting", "ΔH_kJ_per_mol": 263, "log10_of_the_prefactor_of_exp(−ΔH/RT)_per_s": 21.2}}}, "species": [{"species": "Sn(iPrCp)2", "name": "bis(isopropylcyclopentadienyl)tin", "formula": "C16H22Sn", "spin": "singlet", "spins_tried": ["singlet", "triplet"], "starts_relaxed": {"by the learned potential": 54, "by DFT, until clearly higher": 6}, "in_PBE0-D3(BJ)": {"bonds_to_the_centre": [{"ligand": "iPrCp", "count": 2, "binds": "by 4 of its 5 possible donor atoms", "distances_Å": {"Sn–C": [2.568, 2.586, 2.74, 2.743, 2.844]}, "sum_of_those_bonds'_orders": 0.97, "ligand's_intrinsic_charge_e": -0.37}], "angles_degrees": {"iPrCp–Sn–iPrCp": [131]}, "centre's_charge_e": {"intrinsic": 0.74, "Bader": 1.01}, "dipole_moment_D": 0.3, "highest_filled_level_eV": -5.97, "orbital_gap_eV": 5.18, "zero_point_energy_kJ_per_mol": 879.2, "entropy_at_298_K_J_per_mol_K": 580, "strongest_harmonic_infrared_bands_[cm⁻¹,km/mol]": [[777, 139], [785, 125], [855, 77], [3043, 112], [3120, 146]], "atoms_Å": "Sn 0.000 0.000 0.000; C 1.797 -1.398 1.529; C 0.745 -2.233 1.072; C -0.260 -2.975 1.903; C 0.230 -4.397 2.179; C -0.591 -2.262 3.206; C 0.917 -2.375 -0.332; C 2.069 -1.646 -0.718; C 2.607 -1.050 0.432; H 1.956 -1.093 2.552; H -1.182 -3.056 1.314; H 1.150 -4.374 2.766; H 0.440 -4.928 1.250; H -0.518 -4.965 2.739; H -0.952 -1.247 3.029; H 0.290 -2.197 3.848; H -1.360 -2.805 3.758; H 0.312 -2.998 -0.975; H 2.455 -1.564 -1.723; H 3.472 -0.404 0.466; C -2.494 -0.375 0.470; C -2.346 -0.559 -0.931; C -2.514 -1.862 -1.659; C -3.998 -2.173 -1.847; C -1.788 -1.889 -2.995; C -2.179 0.731 -1.497; C -2.241 1.688 -0.466; C -2.432 1.013 0.748; H -2.696 -1.159 1.186; H -2.091 -2.651 -1.025; H -4.522 -2.187 -0.890; H -4.470 -1.414 -2.474; H -4.134 -3.145 -2.328; H -1.892 -2.866 -3.471; H -0.723 -1.677 -2.880; H -2.205 -1.146 -3.680; H -2.041 0.943 -2.547; H -2.124 2.754 -0.588; H -2.513 1.465 1.726"}}, {"species": "Sn(iPrCp)", "name": "(isopropylcyclopentadienyl)tin", "formula": "C8H11Sn", "spin": "doublet", "⟨S²⟩_in_ωB97M-V": 0.754, "spins_tried": ["doublet", "quartet"], "starts_relaxed": {"by the learned potential": 66, "by DFT, until clearly higher": 8}, "in_PBE0-D3(BJ)": {"bonds_to_the_centre": [{"ligand": "iPrCp", "count": 1, "binds": "by 3 of its 5 possible donor atoms", "distances_Å": {"Sn–C": [2.376, 2.529, 2.646, 2.983, 3.037]}, "sum_of_those_bonds'_orders": 1.31, "ligand's_intrinsic_charge_e": -0.26}], "centre's_charge_e": {"intrinsic": 0.26, "Bader": 0.44}, "centre's_intrinsic_spin_population": 0.94, "dipole_moment_D": 0.41, "highest_filled_level_eV": -3.94, "orbital_gap_eV": 2.15, "zero_point_energy_kJ_per_mol": 437.9, "entropy_at_298_K_J_per_mol_K": 426, "strongest_harmonic_infrared_bands_[cm⁻¹,km/mol]": [[791, 71], [828, 44], [3043, 62], [3118, 70], [3126, 45]], "atoms_Å": "Sn 0.000 0.000 0.000; C 1.511 -2.600 -0.424; C 2.473 -1.668 -0.058; C 3.749 -1.372 -0.784; C 3.862 0.098 -1.176; C 4.959 -1.803 0.044; C 2.017 -1.022 1.134; C 0.792 -1.636 1.530; C 0.443 -2.558 0.510; H 1.532 -3.197 -1.323; H 3.739 -1.968 -1.702; H 3.878 0.736 -0.289; H 3.017 0.406 -1.794; H 4.784 0.280 -1.732; H 4.899 -2.860 0.307; H 5.016 -1.230 0.973; H 5.885 -1.637 -0.510; H 2.580 -0.321 1.734; H 0.276 -1.486 2.466; H -0.428 -3.197 0.516"}}, {"species": "iPrCp", "name": "isopropylcyclopentadienyl radical", "formula": "C8H11", "smiles": "CC(C)C1=CC=C[CH]1", "spin": "doublet", "⟨S²⟩_in_ωB97M-V": 0.766}], "run_times": ["search over shapes, conformers and spins, with the learned potential OrbMol-v2, 3 runs (19 to 39 atoms): 40 to 705 s each on 4 vCPUs (AMD EPYC).", "PBE0-D3(BJ) relaxations and vibrations, in the DFT code (39 atoms): 1,369 s on 16 vCPUs (AMD EPYC).", "single points in four functionals, with PBE0's charges and bond orders, in the DFT code (39 atoms): 460 s on 16 vCPUs (AMD EPYC).", "PBE0-D3(BJ) relaxations and vibrations, in the DFT code, 2 runs (19 to 20 atoms): 66 to 1,458 s each on 8 vCPUs (AMD EPYC).", "single points in four functionals, with PBE0's charges and bond orders, in the DFT code, 2 runs (19 to 20 atoms): 61 to 317 s each on 8 vCPUs (AMD EPYC).", "PBE0 single points without and with spin–orbit coupling, in the DFT code (39 atoms): 32 s on 16 vCPUs (AMD EPYC).", "CCSD(T) in a triple-zeta basis, and MP2 in a quadruple-zeta one, in the DFT code, 2 runs (20 to 39 atoms): 87 to 140 s each on one H200.", "PBE0 single points without and with spin–orbit coupling, in the DFT code (20 atoms): 102 s on 8 vCPUs (AMD EPYC).", "PBE0 single points without and with spin–orbit coupling, in the DFT code (19 atoms): 45 s on 4 vCPUs (AMD EPYC).", "CCSD(T) in a triple-zeta basis, and MP2 in a quadruple-zeta one, in the DFT code, in which at least one calculation stopped for want of memory (19 atoms): 153 s on 16 vCPUs (AMD EPYC).", "CCSD(T) in a triple-zeta basis, and MP2 in a quadruple-zeta one, in the DFT code (19 atoms): 523 s on 32 vCPUs (AMD EPYC).", "PBE0-D3(BJ) single points of the two unrelaxed fragments, in the DFT code (20 atoms): 20 s on 16 vCPUs (AMD EPYC)."]}